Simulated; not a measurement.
{"formula": "LiTaF6", "space_group": "R-3", "property": "point defect", "of": {"defect": "interstitial Li"}, "method": {"name": "HSE06 supercell at one k-point, with the atoms held where r²SCAN left them after a search in PBEsol, and corrected for its size", "program": "VASP 6.6.1, with our DFT code for the band gap and the permittivities, and pydefect 0.10.1 for the correction"}, "notes": ["Charges from +1 to −1 were calculated, in a supercell of 64 atoms whose images lie 10.4 Å apart. There, at one mean-value k-point, away from Γ, VASP relaxed six defect structures with PBEsol, and then, with r²SCAN, the best at each charge that the defect held. A relaxation stops, often at its first step in the second functional, once it is predicted to gain under 4 meV more in the first or 8 meV in the second, and that gain is counted. One that runs out of steps may have up to 50 meV left. The size correction (after Kumagai and Oba) uses a static permittivity of 6.0 to 6.3 by axis.", "Only its likeliest places were calculated, so a lower one may have been missed.", "The remaining notes are on the crystal's structure and ground state.", "The gap of a halide in r²SCAN is typically 25 to 35% too narrow, by our tests.", "With spin–orbit coupling a gap in r²SCAN is usually too narrow, so it needn't be nearer the real one than the gap without."], "caution": "Some of these results are doubtful; see the notes after them.", "structure": {"cell": {"a": 5.205, "c": 13.618}, "sites": [["Li", "3a", 0, 0, 0], ["Ta", "3b", 0, 0, 0.5], ["F", "18f", 0.0088, 0.4023, 0.2475]], "relaxed_in": "r²SCAN", "starting_structure": "a calculated one from the Materials Project"}, "values": {"stable_charges": null, "transition_levels": null}, "ground_state": {"method": "r²SCAN", "program": "our DFT code", "energy_above_hull_meV_per_atom": 0, "magnetic_order": "none"}, "notes_on_the_results": {"notes": ["VASP then ran HSE06 on three of the defect's structures and on the perfect cell, with the atoms held. Those are the states that were stable in r²SCAN or might become so, and the hybrid hasn't tested any other charge. The valence-band top is the perfect cell's highest level, moved by r²SCAN's step from its k-point to the true top, and the gap of 8.6 eV is HSE06's by our DFT code. These values leave out spin–orbit coupling, which narrows the ground state's gap by 0.15 eV.", "Its levels in HSE06 aren't settled, since not every run finished soundly.", "Counting from the valence-band top, the study from r²SCAN's energies, in the same gap, has (+1/0) at 7.55 eV; (0/−1) at 8.42 eV. Not all of that study's levels are settled.", "These further numbers aren't settled. HSE06 has only a state at a charge of +1, and so no level."], "on_the_method": {"known_error": "This sort of defect wasn't checked systematically, but donors' levels deeper than 0.1 eV were 0.3 eV from measured ones on average, and anion vacancies' 0.5 eV."}}, "run_times": {"this_property": ["Our DFT code, r²SCAN single point (8 atoms, 98 k-points): 5 s on 4 vCPUs (AMD EPYC).", "Our DFT code, HSE06 single point with band energies (8 atoms, 4×4×4 k-mesh, bands at 1 k-point): 12 s on 16 vCPUs (AMD EPYC).", "Our DFT code, r²SCAN single point with band energies (8 atoms, 6×6×6 k-mesh, bands at 4 k-points): 6 s on 4 vCPUs (AMD EPYC).", "Our DFT code, r²SCAN DFPT Γ-point phonons, permittivity and Born charges with their ground state (8 atoms, 98 k-points, further k-points of its own for the field's response): 13 s on 16 vCPUs (AMD EPYC).", "pydefect, finite-size charge corrections, 8 runs: 2 to 3 s each on 4 vCPUs, summing to 19 s.", "Its runs, timed or not, include those on the perfect crystal, and the semilocal search for the defect's structures."]}}